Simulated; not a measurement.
{"material": "amorphous Ga₃₆In₃₃Sn₃₁ oxide", "nominal_atomic_percent": {"Ga": 13.56, "In": 12.43, "O": 62.34, "Sn": 11.68}, "how_its_cells_were_made": "The learned potential PET-MAD-S 1.6 cooled 6 melts of about 100 atoms (starting temperature 3600 to 3900 K) at 80 to 86 K/ps, with its pressure corrected to DFT's, to 45% of their starting temperature, and then to 300 K in a few ps. VASP, in r²SCAN+rVV10 without spin, then relaxed each glass's atoms and volume at 0 K. Springs kept the hot anions from pairing. So fast a quench leaves more disorder than a real glass has, and the composition may really crystallise or unmix.", "cell": "Number 1 of 6. One cell's values scatter about the glass's.", "atoms_in_the_cell": {"Ga": 14, "In": 12, "O": 63, "Sn": 12}, "structure": {"method": "A learned potential's quench, last relaxed in r²SCAN+rVV10 by our DFT code.", "cubic_cell_side_angstrom": 10.841, "positions_angstrom": {"Ga": [[8.39, 6.74, 8.29], [5.86, 9.12, 7.23], [4.46, 10.31, 1.6], [0.26, 3.88, 3.89], [6.89, 10.28, 10.11], [8.86, 3.82, 1.76], [1.62, 0.95, 0.46], [3.19, 10.46, 5.78], [4.12, 7.0, 0.88], [10.08, 10.27, 2.0], [9.71, 6.71, 3.16], [5.08, 1.74, 9.0], [1.3, 7.55, 5.24], [5.71, 0.16, 4.12]], "In": [[1.75, 8.9, 2.56], [1.42, 6.98, 8.77], [0.26, 0.64, 4.99], [8.16, 2.29, 4.49], [3.3, 2.0, 3.55], [6.99, 5.92, 5.54], [3.95, 5.04, 3.53], [3.38, 3.77, 0.6], [7.17, 8.6, 1.82], [6.27, 2.33, 1.31], [4.45, 8.17, 4.29], [8.05, 0.76, 7.26]], "O": [[1.96, 4.13, 10.03], [9.86, 4.86, 2.91], [0.69, 7.92, 6.88], [0.05, 5.43, 8.24], [0.47, 6.49, 10.66], [1.19, 1.39, 9.58], [3.44, 7.58, 10.09], [7.07, 8.04, 6.34], [5.66, 5.11, 7.14], [6.63, 6.99, 8.99], [3.22, 5.63, 1.67], [8.33, 9.26, 0.13], [8.77, 7.06, 1.62], [3.89, 3.99, 5.42], [6.9, 3.84, 5.09], [2.36, 2.11, 1.6], [5.06, 1.7, 4.93], [3.04, 10.65, 7.64], [2.89, 10.36, 0.44], [4.91, 5.29, 10.17], [6.45, 2.1, 7.75], [1.34, 9.08, 9.14], [4.64, 3.35, 2.44], [8.48, 7.13, 4.43], [7.3, 4.2, 0.86], [2.34, 1.17, 5.32], [3.79, 10.71, 3.33], [7.6, 1.2, 10.49], [5.7, 9.43, 0.51], [2.04, 3.8, 3.86], [9.56, 9.89, 6.0], [0.14, 4.93, 5.47], [10.29, 2.25, 4.01], [8.75, 5.96, 10.03], [9.59, 8.1, 8.75], [8.05, 2.36, 2.47], [0.59, 0.4, 7.0], [4.39, 8.25, 7.86], [3.85, 2.51, 7.81], [0.65, 10.55, 3.19], [0.44, 7.52, 3.61], [7.42, 0.32, 5.14], [5.96, 6.88, 1.28], [9.48, 0.15, 8.72], [9.73, 3.21, 8.93], [7.09, 10.0, 8.23], [10.58, 0.67, 0.76], [2.83, 5.82, 7.74], [9.1, 2.37, 6.38], [6.3, 9.09, 3.71], [2.63, 6.32, 4.98], [0.15, 8.87, 1.15], [4.95, 9.85, 5.71], [5.38, 6.38, 4.25], [8.7, 9.68, 2.99], [5.94, 0.53, 2.25], [8.51, 5.49, 6.98], [10.12, 3.27, 0.56], [4.87, 2.48, 10.63], [2.5, 8.96, 4.84], [1.16, 3.22, 7.01], [3.71, 8.34, 2.21], [4.98, 10.79, 9.38]], "Sn": [[0.07, 4.57, 10.07], [9.75, 7.78, 10.82], [4.68, 6.29, 8.44], [3.37, 9.53, 9.36], [10.67, 9.57, 7.78], [6.82, 5.8, 10.7], [2.19, 4.7, 6.12], [9.98, 4.05, 7.07], [5.42, 3.16, 6.34], [2.03, 1.6, 7.78], [9.59, 1.58, 10.12], [8.09, 9.09, 4.86]]}}, "density": {"method": "The volume that VASP's r²SCAN+rVV10 gave after the learned potential's quench.", "known_error": "It was 4% from the measured density (root mean square) in 45 oxide glasses and dense films.", "g_per_cm3": 6.24}, "thermal_conductivity": {"method": "Calculated by the harmonic theory of Allen and Feldman, in r²SCAN+rVV10 without spin, by our plane-wave PAW DFT code. That relaxed the cell's atoms again at its volume, to 0.003 eV/Å, and found its force constants by perturbation theory, at 500 eV and Γ. They were interpolated to 4×4×4 wavevectors, with the long-ranged forces of the Born charges. A mode's diffusivity sums its couplings to the others by the heat flux, and we gave that sum's delta function a Gaussian's standard deviation of 1 meV, which is four spacings of the lower half of the modes. The modes have Bose–Einstein statistics, and the structure is frozen at every temperature. Anharmonicity, the long free paths of sound waves, any electrons' heat and a film's interfaces are left out.", "known_error": "It usually reads low, and it failed its check on films. For about 55 bulk oxide glasses at room temperature, it gave a median 0.8 of the measured value, and 0.65 to 1.1 for eight in ten. About a quarter of those were measured as diffusivities, which we multiplied by our own heat capacities. For 19 oxide and nitride films the median was 0.8 too, but that range was 0.5 to 1.6, and it predicted the changes between one laboratory's films no better than assuming none. In–Zn and In–Ga–Zn oxides read 0.45 to 0.75, and no oxide of Hf or Zr could be checked. Other temperatures are nearly unchecked, and the cold values can be much lower still, as Si₃N₄'s was at 100 K.", "at_300_k_w_per_m_k": 0.821, "along_x_y_and_z_at_300_k_w_per_m_k": [0.833, 0.825, 0.806], "by_temperature_w_per_m_k": {"100 K": 0.461, "150 K": 0.607, "200 K": 0.705, "250 K": 0.774, "300 K": 0.821, "400 K": 0.88, "500 K": 0.913, "600 K": 0.932}}, "dielectric_response": {"method": "Perturbation theory in r²SCAN+rVV10 by our DFT code, on a shifted 2×2×2 mesh, with the ions' part from the harmonic modes at Γ. One soft mode can dominate that part in a cell.", "known_error": "These weren't themselves checked against measurements. In 356 oxide cells both constants were a median 2% above those of a method in VASP, whose static constant erred by about 25% against measured oxides. That one was 1.6 to 1.8 times too high for five of nine films with much La or Zr, and only 0.4 to 0.6 of the four highest measured constants, those of Nb₂O₅, SrTa₂O₆, LaLuO₃ and a bismuth borate.", "electronic_dielectric_constant": 4.11, "static_dielectric_constant": 15.3, "mean_born_charges_e": {"Ga": 2.97, "In": 3.33, "O": -2.07, "Sn": 4.07}}, "run_times": ["r²SCAN+rVV10 relaxation, perturbation theory with a field and Allen–Feldman sums in our DFT code (101 atoms): 665 s on 16 vCPUs (AMD EPYC)."]}